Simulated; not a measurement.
{"formula": "La5ScZn6", "space_group": "Immm", "property": "plasma frequency and Fermi velocity", "method": {"name": "r²SCAN", "program": "The DFT code and BoltzTraP2 26.3.1", "known_error": "In our tests on 28 metals, its plasma frequencies missed the measured ones by 13% in the median and were mostly too high, most of all in the magnets Fe and FeSn, at 1.7 and 2.6 times the measured."}, "notes": ["BoltzTraP2 interpolated the bands from 766 irreducible k-points. The sums over the Fermi surface are at 300 K, without spin–orbit coupling. The plasma frequency is Drude's, unscreened. All electrons are taken to have one mean free path λ, which isn't calculated. Correlations that make electrons heavier are left out."], "values": {"plasma_frequency_eV": 2.87, "rms_fermi_velocity_1e5_m_per_s": 2.65, "resistivity_times_mean_free_path_1e-16_ohm_m2": 18.5, "lowest_plasma_frequency_eV": 2.68, "highest_plasma_frequency_eV": 3.07, "resistivity_times_mean_free_path_along_best_axis_1e-16_ohm_m2": 16.7, "resistivity_times_mean_free_path_along_worst_axis_1e-16_ohm_m2": 20.9}, "structure": {"cell": {"a": 5.164, "b": 7.368, "c": 15.697}, "sites": [["La", "2a", 0, 0, 0], ["La", "4i", 0, 0, 0.3222], ["La", "4j", 0.5, 0, 0.1628], ["Sc", "2d", 0.5, 0, 0.5], ["Zn", "4h", 0, 0.2029, 0.5], ["Zn", "8l", 0, 0.2776, 0.1526]], "relaxed_in": "r²SCAN", "starting_structure": "a calculated one from the Alexandria database"}, "ground_state": {"method": "r²SCAN", "program": "dft", "energy_above_hull_meV_per_atom": 27, "magnetic_order": "none"}, "notes_on_the_results": {"notes": ["The plasma frequency is 3.07 eV along a, 2.83 along b and 2.68 along c, with a root mean square of 2.87. On their own k-mesh, these sums have 1.11 states per eV and atom at the Fermi level.", "The resistivity times λ is 16.7 × 10⁻¹⁶ Ω m² along a, 18.3 along b and 20.9 along c, with a harmonic mean of 18.5."]}, "run_times": {"this_property": ["r²SCAN single point with band energies, 7 runs (12 atoms, 144 k-points): from 13 s (bands at 50 k-points) to 48 s (bands at 320 k-points) on 16 vCPUs (AMD EPYC), summing to 3.8 min.", "BoltzTraP2, band interpolation and Boltzmann transport, 4 runs (12 atoms, 8 bands): from 3 s (50 irreducible k-points) to 6 s (766 irreducible k-points) on 4 vCPUs (AMD EPYC), summing to 16 s.", "Together these used 61 vCPU-minutes."]}}